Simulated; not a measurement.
{"formula": "Cs4B9S9", "space_group": "P-1", "property": "large polarons", "method": {"name": "r²SCAN, by Fröhlich's model and Feynman's solution of it, from the band masses, the Born charges and the vibrations at Γ", "program": "dft", "known_error": "In our tests on six simple semiconductors and halides, the electrons' coupling lay within 20% of the value that follows from measurements in five (listed by Devreese, arXiv:cond-mat/0004497) and was half of it in CuCl (whose measured phonon we took from memory), and holes, edges of d or f bands and compounds of Pb, Bi or Po weren't tested."}, "notes": ["Masses are in electron masses, at the polar phonons' energy from each band edge, and α is the Fröhlich coupling. The model leaves out short-range forces, which can trap a carrier whatever its α.", "Here k is in the reciprocal vectors of the cell that is given.", "The remaining notes are on the crystal's structure and ground state.", "The gap in r²SCAN is typically 20 to 30% too narrow, by our tests."], "caution": "Some of these results are doubtful; see the notes after them.", "values": {"electron_frohlich_coupling": null, "electron_polaron_binding_meV": null, "electron_polaron_mass_m_e": null, "hole_frohlich_coupling": null, "hole_polaron_binding_meV": null, "hole_polaron_mass_m_e": null, "mean_longitudinal_polar_phonon_meV": null}, "structure": {"cell": {"a": 10.432, "b": 10.465, "c": 10.966, "alpha": 103.44, "beta": 92.16, "gamma": 109.7}, "sites": [["Cs", "2i", 0.0108, 0.1492, 0.3786], ["Cs", "2i", 0.3706, 0.1137, 0.13], ["Cs", "2i", 0.3821, 0.3156, 0.7594], ["Cs", "2i", 0.3787, 0.7445, 0.5297], ["B", "2i", 0.024, 0.3787, 0.8772], ["B", "2i", 0.0315, 0.6618, 0.98], ["B", "2i", 0.0413, 0.4906, 0.1456], ["B", "2i", 0.1332, 0.5615, 0.9179], ["B", "2i", 0.1395, 0.454, 0.0222], ["B", "2i", 0.1414, 0.628, 0.0843], ["B", "2i", 0.1793, 0.8522, 0.3007], ["B", "2i", 0.2302, 0.8237, 0.8565], ["B", "2i", 0.2574, 0.4288, 0.2501], ["S", "2i", 0.0107, 0.232, 0.7362], ["S", "2i", 0.0851, 0.8353, 0.9433], ["S", "2i", 0.1079, 0.4749, 0.2985], ["S", "2i", 0.2577, -0.0007, 0.4314], ["S", "2i", 0.2688, 0.6593, 0.8333], ["S", "2i", 0.2823, 0.776, 0.1935], ["S", "2i", 0.2864, 0.4115, 0.0812], ["S", "2i", 0.3296, 0.9651, 0.7981], ["S", "2i", 0.3697, 0.4067, 0.3607]], "relaxed_in": "r²SCAN", "starting_structure": "a measured one from the Crystallography Open Database"}, "ground_state": {"method": "r²SCAN", "program": "dft", "energy_above_hull_meV_per_atom": 0, "magnetic_order": "none"}, "notes_on_the_results": {"notes": ["A polar vibration is so soft that the coupling depends on small errors in the forces. The lowest polar one lies at 30 cm⁻¹, and its kinetic energy is 92% Cs. Adding (2.5 meV)² to the square of each vibration's energy changes the coupling by more than our limit of 8%.", "ε∞ is 3.37 and ε₀ is 6.43, and 1/ε∞ − 1/ε₀, as a mean over directions, is 0.141. The longitudinal polar modes that screen most lie between 5 and 45 meV. One mean stands for them only roughly. Of all this, only ε∞ counts as a value.", "Electrons, at the zone-boundary point k = (0.5, −0.5, 0.5): the conductivity mass is 1.5, and α uses ⟨√m⟩² = 1.6. Summed over the polar modes, α is 6.31, and with a mean phonon of 13 meV the length √(ħ/2mω) is 13.4 Å. The polaron is bound by 93.9 meV, and its mass is 21. With the band's anisotropy, the coupling is taken to add to the polaron's mass as α = 7.02 would in a round band. By direction and band, the masses run from about 0.85 to 3.4 or more, so one mass stands for them only roughly. The polaron's binding and mass are unsure, since so strongly coupled a carrier may well trap itself and hop, which a large polaron's model doesn't describe. None of these numbers for the electrons counts as a value, since they rest on that soft vibration.", "Holes, at Γ: the conductivity mass is 3.3, and α uses ⟨√m⟩² = 6.5. Summed over the polar modes, α is 12.67, and with a mean phonon of 13 meV the length √(ħ/2mω) is 6.7 Å. The polaron is bound by 263 meV, and its mass is 8000. With the band's anisotropy, the coupling is taken to add to the polaron's mass as α = 19.36 would in a round band. By direction and band, the masses run from about 1.5 to 70 or more, so one mass stands for them only roughly. The polaron's binding and mass are unsure, since so strongly coupled a carrier may well trap itself and hop, which a large polaron's model doesn't describe. None of these numbers for the holes counts as a value, since they rest on that soft vibration, and since in r²SCAN another valley at a point near k = (0.32, 0.37, −0.39), or a flat stretch of the band, lies within 0.05 eV of their edge, and the model leaves that out."]}, "run_times": {"this_property": ["r²SCAN DFPT Γ-point phonons, permittivity and Born charges with their ground state (44 atoms, 12 k-points, further k-points of its own for the field's response): 6.0 min on 16 vCPUs (Intel Xeon).", "r²SCAN single point with band energies, 4 runs (44 atoms, 12 k-points): from 26 s (bands at 30 k-points) to 3.3 min (bands at 189 k-points) on 16 vCPUs, summing to 6.3 min.", "Together these used 3.3 vCPU-hours."]}}